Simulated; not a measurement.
{"formula": "BiCuS", "space_group": "P1", "property": "lattice thermal conductivity", "of": {"temperature_K": 300}, "method": {"name": "the phonons' Boltzmann equation with three-phonon, four-phonon and isotope scattering but none by electrons, and wave-like tunnelling between branches, on forces from r²SCAN", "program": "The DFT code, phono3py 4.13 and FourPhonon 1.3, with our own scripts for the force constants", "known_error": "In our test of r²SCAN near 300 K on 7 crystals with such strongly damped phonons, it was typically a factor of 1.4 from the measured value, and mostly too low. None of those was a metal or a magnet, or held hydrogen."}, "notes": ["The crystal is taken as perfectly ordered, and any mixing of its elements on one kind of site, as in a solid solution, would usually lower the conductivity, and greatly if their masses differ widely.", "The conductivity is a mean over directions, for the perfect lattice as it is at 0 K, whether or not that survives to this temperature.", "The force constants were fitted to the forces in 296 randomly displaced supercells, without the long-range forces of Born charges, which need a gap.", "In r²SCAN the crystal has no gap, or one of under 0.1 eV. Heat that electrons carry, which is most of a good metal's, is left out, and so is their scattering of phonons. In our test, InAs, InSb and black phosphorus, whose calculated gaps are under 0.1 eV, came within 13% of their measured conductivities. Cu, TiC and θ-TaN came within 15% of the lattice's part in published calculations that have that scattering, but W was 4 times as high. Al was about 2 to 3.5 times as high as published even without it. TiN, HfN, TaC and NbC, which were checked for their high values, were 4 to 9 times as high as published lattice parts.", "The strongest bonds set the cubic forces' share, which says little of a loosely held atom.", "The carriers' medians are weighted by the heat that each mode carries, and that of the free path needn't be the product of the other two. These medians follow whichever modes still carry the heat, so more scattering can raise them.", "The carriers' speed along a direction is only its part that way, and the figures that name no direction are of the mean.", "Branches are counted from the lowest at each wavevector.", "The phonons' mesh has 2,057 wavevectors, and a listed mode's share of the heat is that of all its equivalent wavevectors together. The modes nearest Γ also stand for the longer waves that the mesh misses, so their shares, and those of the lowest frequencies, depend on the mesh. The four-phonon rates are sampled at random, so the lifetime and share of a mode that is scattered mostly that way can be far off.", "Tunnelling between branches is in the conductivity, and is left out of the shares of the heat and of the medians.", "An element's sites are numbered in the order in which the structure lists them.", "The heat capacity and the diffusivity too are the vibrations' alone.", "The supercells' electrons are smeared by 0.2 eV, which weakens any anomaly that comes from the Fermi surface.", "Wavevectors q are in the reciprocal axes of the conventional cell.", "The vibrations are calculated without spin–orbit coupling, which can shift them with such heavy atoms.", "The remaining notes are on the crystal's structure and ground state.", "r²SCAN puts Cu's and Ag's filled d levels too high, so such a compound's gap is typically 0.6 to 1.1 eV too narrow, and can close."], "caution": "Some of these results are doubtful; see the notes after them.", "structure": {"cell": {"a": 4.073, "b": 5.818, "c": 6.306, "alpha": 82.97, "beta": 90.94, "gamma": 75.44}, "sites": [["Bi", "1a", 0, 0, 0], ["Bi", "1a", 0.4643, 0.0739, 0.6378], ["Cu", "1a", 0.3415, 0.5034, 0.2399], ["Cu", "1a", 0.8415, 0.5571, 0.7439], ["S", "1a", 0.3313, 0.5657, 0.5884], ["S", "1a", 0.86, 0.4411, 0.1035]], "relaxed_in": "r²SCAN", "starting_structure": "a calculated one from the Alexandria database"}, "values": {"conductivity_W_per_m_K": 0.91, "conductivity_by_axis_W_per_m_K": {"a": 1.4, "b": 0.97, "c": 0.5}, "principal_conductivities_W_per_m_K": [0.47, 0.83, 1.4], "isotopically_pure_conductivity_W_per_m_K": 0.92, "conductivity_in_100_nm_grains_W_per_m_K": 0.83, "conductivity_by_axis_within_one_100_nm_grain_W_per_m_K": {"a": 1.3, "b": 0.88, "c": 0.44}, "frequency_below_which_heat_is_carried_in_100_nm_grains_cm-1": {"50%": 42, "90%": 149}, "percent_of_heat_by_the_lowest_three_branches_in_100_nm_grains": 53, "lattice_thermal_diffusivity_mm2_per_s": 0.56, "isochoric_heat_capacity_MJ_per_m3_K": 1.64, "heat_carriers": {"median_free_path_nm": 4.2, "median_speed_km_per_s": 1.4, "median_lifetime_ps": 3.2, "percent_of_heat_capacity_that_carries_half_the_heat": 5.0}, "heat_carriers_along_the_best_direction": {"median_speed_km_per_s": 1.2, "median_lifetime_ps": 3.1, "percent_of_heat_capacity_that_carries_half_the_heat": 3.2}, "heat_carriers_along_the_worst_direction": {"median_speed_km_per_s": 0.91, "median_lifetime_ps": 2.4, "percent_of_heat_capacity_that_carries_half_the_heat": 1.1}, "frequency_below_which_heat_is_carried_cm-1": {"50%": 36, "90%": 141}, "percent_of_heat_by_frequency_cm-1": {"0 to 20": 27, "20 to 40": 26, "40 to 60": 13, "60 to 80": 6, "80 to 100": 7, "100 to 120": 7, "120 to 140": 4, "140 to 160": 2, "160 to 180": 1, "180 to 200": 2, "over 200": 4}, "percent_of_heat_by_branch": {"1": 14, "2": 26, "3": 17, "4": 5, "5": 4, "6": 3, "7 to 18": 30}, "modes_that_carry_the_most_heat": [{"branch": 3, "at": "q = (1/17, 0, 0)", "equivalent_wavevectors": 2, "frequency_cm-1": 17, "speed_km_per_s": 2.9, "lifetime_ps": 29, "percent_of_heat": 1.6}, {"branch": 2, "at": "q = (0, 0, 1/11)", "equivalent_wavevectors": 2, "frequency_cm-1": 7, "speed_km_per_s": 1.3, "lifetime_ps": 120, "percent_of_heat": 1.3}, {"branch": 2, "at": "q = (1/17, 1/11, 0)", "equivalent_wavevectors": 2, "frequency_cm-1": 14, "speed_km_per_s": 2.4, "lifetime_ps": 21, "percent_of_heat": 0.8}, {"branch": 2, "at": "q = (1/17, 1/11, 1/11)", "equivalent_wavevectors": 2, "frequency_cm-1": 14, "speed_km_per_s": 2.2, "lifetime_ps": 27, "percent_of_heat": 0.8}, {"branch": 3, "at": "q = (1/17, 1/11, 0)", "equivalent_wavevectors": 2, "frequency_cm-1": 18, "speed_km_per_s": 2.6, "lifetime_ps": 17, "percent_of_heat": 0.8}, {"branch": 2, "at": "q = (1/17, 0, 0)", "equivalent_wavevectors": 2, "frequency_cm-1": 7, "speed_km_per_s": 1.3, "lifetime_ps": 68, "percent_of_heat": 0.8}, {"branch": 1, "at": "q = (1/17, 0, 0)", "equivalent_wavevectors": 2, "frequency_cm-1": 5, "speed_km_per_s": 1.5, "lifetime_ps": 46, "percent_of_heat": 0.7}, {"branch": 3, "at": "q = (0, 1/11, 0)", "equivalent_wavevectors": 2, "frequency_cm-1": 16, "speed_km_per_s": 2.9, "lifetime_ps": 9.8, "percent_of_heat": 0.6}], "heat_capacity_weighted_anharmonic_linewidth_percent_of_frequency": 5.6, "that_linewidth_without_four_phonon_scattering_percent": 3.7, "cubic_forces_at_classical_thermal_displacements_percent_of_harmonic": 28, "four_phonon_percent_of_heat_carrying_phonons_scattering": 25, "tunnelling_percent_of_conductivity": 11}, "ground_state": {"method": "r²SCAN", "program": "dft", "energy_above_hull_meV_per_atom": 75, "magnetic_order": "none"}, "notes_on_the_results": {"notes": ["The direction of the lowest principal value lies 7° from the normal to a and b.", "The conductivity would be 37% higher without four-phonon scattering, and 4% lower in the relaxation-time approximation.", "Our own correction for the longest sound waves, which phono3py's mesh samples poorly, gives 5% of the conductivity.", "The grains' walls are taken to scatter every phonon. The conductivity in grains includes 0.10 W/(m K) of tunnelling, which was calculated again with the walls' scattering added to the modes' widths. The values by axis within one grain include tunnelling.", "Tunnelling isn't calculated again for the mean values without four-phonon scattering and with one isotope of each element, but is held at 0.10 W/(m K).", "By the fitted force constants, the lowest optical mode at Γ is 29 cm⁻¹, with 42% of its kinetic energy on Bi (21% on Bi2 and 21% on Bi1), 37% on Cu (20% on Cu1 and 17% on Cu2) and 21% on S (12% on S2); and the lowest mode of the waves that double the cell, at q = (0, 0, 1/2), is 8 cm⁻¹, with 78% of its kinetic energy on Bi (56% on Bi1 and 21% on Bi2) and 13% on Cu (10% on Cu1). Under 40 cm⁻¹ the fit can be off by tens of cm⁻¹, and can hide a weak instability. A mode can be low because its atoms are heavy, so these shares needn't show which atom is held most loosely.", "At 300 K its phonons are strongly damped. Heat then also shifts their frequencies, which is left out, and can change the value by a third or more.", "In its harmonic spectrum, by frozen waves, a mode at Γ or on the zone's boundary is too soft, beside the calculation's noise, to be sure of its frequency or that it's real.", "The remaining notes are on the crystal's structure and ground state.", "Spin–orbit coupling takes the ground state's density of states at the Fermi level from 0.09 to 0.19 per eV per atom."]}, "run_times": {"this_property": ["Drawing of randomly displaced supercells: 1 s on 4 vCPUs (AMD EPYC).", "r²SCAN single point, 298 runs: from 8 s (18 atoms, 48 k-points) to 37 s (30 atoms, 4×4×4 k-mesh) on 16 vCPUs (AMD EPYC), summing to 76 min.", "r²SCAN single point, 2 runs (18 atoms, 36 k-points): 32 s each on 4 vCPUs (AMD EPYC).", "phono3py and FourPhonon, phonon Boltzmann transport with three-phonon scattering and randomly sampled four-phonon processes, after a fit of force constants to given forces (6 atoms, 2,057 three-phonon q-points): 8.8 min on 16 vCPUs (Intel Xeon).", "Together these used 23 vCPU-hours."]}}